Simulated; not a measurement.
{"step": "CH3C(N)CH2O* → CH3C(CH2)N* + O*", "face": "Cu(111)", "about": "Part of a network of reactions for the thermal atomic layer deposition of Cu on itself. The slab was cut from the crystal at rev-vdW-DF2's lattice (a = 3.608 Å), and is 6.2 Å thick, with its lowest 50% of atoms held. In rev-vdW-DF2's tests of this slab with Cl, CO and an adatom, a finer k-mesh than the energies' moved an energy of adsorption by up to 0.02 eV (1.4%), a wider cell (where the site was the same) by 0.03 eV (2.2%), and more held layers by 0.04 eV (3.0%), where the percentages are of those energies' mean size.", "method": "Plane-wave PAW DFT in our DFT code. rev-vdW-DF2 made the structures and vibrations, from starts that learned potentials proposed, and r²SCAN+rVV10, optB88-vdW and RPBE are single points on those structures. optB88-vdW is close kin to rev-vdW-DF2, so their agreement shows little, and RPBE has no dispersion, so it binds large fragments too weakly. A star marks what is adsorbed. Each fragment is alone in its cell on a clean face, where a film that grows is crowded and rough. Energies are electronic, with no zero-point energy unless they say so. The slab is Cu64, with its lowest 32 atoms held, in a cell of 0.90 nm² by 25 Å, with a dipole correction. Its k-mesh is 2×2 shifted for structures and 4×4 shifted for energies, which are extrapolated from a Gaussian smearing of 0.2 eV. Each energy had a search for lower electronic states. rev-vdW-DF2's also tested for a magnet, and the other methods have spin only where it found one. Wavenumbers are with the slab held still, so by the reduced mass the stretch of a bond to one of its atoms is too low, by up to about half where that atom is much the lighter. Reactants and products are each at their lowest found, and apart, from runs that aren't among those timed here. Atoms count as bonded within 1.22 times the sum of their covalent radii plus 0.1 Å, and hollows of different stacking aren't told apart.", "search": "The learned potential PET-MAD began 18 scans and 40 guesses with the bonds half made, and refined the lowest, which it also tried at 24 other places. Another learned potential climbed from 32 copies of the lowest tops. DFT tried 4 of the lowest paths, and a lower one may exist. Moves between sites and conformers are taken to be faster than the step. One calculator jumped between all these structures, which is the likely cause of any warning on its trajectory's energy.", "known_errors": ["Against 15 barriers of small molecules on Ru, Rh, Ir and NiAl, derived from measurements (three are those of functionals that match molecular beams, one of them RPBE), the mean absolute error was 0.41 eV (46% of the mean size) in rev-vdW-DF2, 0.50 (55%) in r²SCAN+rVV10, 0.35 (39%) in optB88-vdW and 0.16 (18%) in RPBE. On average rev-vdW-DF2 put the 7 from the gas 0.56 eV (77%) too low, the 5 splittings on the surface 0.29 eV (31%) too low and the 3 recombinations 0.28 eV (22%) too high. In rev-vdW-DF2, 29 differences between them of over 0.2 eV (0.87 on average) were 58% off, and 86% had the right sign. So rev-vdW-DF2 missed our pass mark (0.2 eV and 25%, with differences under 50% off and 85% right in sign). RPBE met it. Trends between faces are barely tested. No measured case had a halogen, a precursor or a large ligand, or was on Mo or a silicide.", "A random 162 steps were searched again on PET-MAD alone, about three times as hard and from another seed. In rev-vdW-DF2 its top was over 0.1 eV lower (about 14% of a typical barrier) in 24, and that much higher in 11. Only 10 of the lower ones were converged saddles that lead to the products, and those were at most 0.5 eV lower.", "As a test of the program alone, VASP made r²SCAN+rVV10 single points on the same structures for 1099 steps of smaller fragments without spin. Its barriers differed from our DFT code's by a mean 0.004 eV (0.6% of their mean size), and by at most 0.03."], "outcome": "The top is a saddle that was converged on DFT's forces, with a negative curvature along its mode. DFT relaxations from its two sides gave the structures before and after it. Those could stop at 0.05 eV/Å, so either may be a shelf and no true minimum.", "top_above_the_reactants_eV": {"rev-vdW-DF2": 1.14, "r²SCAN+rVV10": 1.21, "optB88-vdW": 1.1, "RPBE": 1.23, "range": "0.13 eV, 11% of their mean size (0.11 eV without RPBE)"}, "reaction_energy_eV": {"rev-vdW-DF2": 0.52, "r²SCAN+rVV10": 0.37, "optB88-vdW": 0.53, "RPBE": 0.7, "range": "0.33 eV, 62% of their mean size (0.16 eV without RPBE)", "signs": "agree"}, "rates": {"about": "By transition-state theory, at kT/h over the highest in free energy of the top and the two sides, with no tunnelling, diffusion or count of equivalent paths. Where two fragments meet, a constant is per site, and is to be multiplied by both coverages. The adsorbate's atoms vibrate harmonically on a rigid slab, with imaginary modes and those under 50 cm⁻¹ raised to that, which understates the entropy of what is loosely bound.", "°C": [200, 300, 400], "forward": {"rev-vdW-DF2_zero_point_change_to_the_top_eV": -0.06, "rev-vdW-DF2_prefactor_over_the_top_at_300_°C_per_s": "1.9e+12", "log10_rate_constant_per_s": {"rev-vdW-DF2": [0.8, 2.8, 4.3], "r²SCAN+rVV10": [-0.1, 2.1, 3.7], "optB88-vdW": [1.1, 3.1, 4.5], "RPBE": [-0.3, 2.0, 3.5], "range": [1.4, 1.1, 1.0], "range_without_RPBE": [1.2, 1.0, 0.8]}}, "backward": {"rev-vdW-DF2_zero_point_change_to_the_top_eV": -0.01, "rev-vdW-DF2_prefactor_over_the_top_at_300_°C_per_s": "8.6e+12", "log10_rate_constant_per_s": {"rev-vdW-DF2": [6.4, 7.6, 8.4], "r²SCAN+rVV10": [4.0, 5.6, 6.7], "optB88-vdW": [6.9, 8.0, 8.7], "RPBE": [7.2, 8.2, 9.0], "range": [3.2, 2.6, 2.3], "range_without_RPBE": [2.9, 2.4, 2.0]}}}, "in_rev-vdW-DF2": {"apart": {"CH3C(N)CH2O*": "N to 3 Cu; O to 2 Cu", "CH3C(CH2)N*": "C to 1 Cu (×2); N to 3 Cu", "O*": "O to 3 Cu"}, "along_the_path": {"before": {"eV_against_the_top_on_the_structures_mesh": -1.21, "parting_C7–O10_Å": 1.39, "bonded": "N to 3 Cu; O to 2 Cu"}, "top": {"eV_against_the_top_on_the_structures_mesh": 0.0, "parting_C7–O10_Å": 2.17, "bonded": "N to 3 Cu; O to 3 Cu"}, "after": {"eV_against_the_top_on_the_structures_mesh": -0.29, "parting_C7–O10_Å": 3.62, "bonded": "N to 3 Cu; O to 3 Cu"}}, "at_the_top": {"bonds_to_the_slab_Å": {"N6–Cu(s)": [1.89, 1.92, 2.23], "O10–Cu(s)": [1.91, 1.92, 2.0]}, "own_bonds_Å": {"C1–C5": 1.51, "C5–N6": 1.33, "C5–C7": 1.4}, "bader_charge_e": -1.33, "bader_charges_e": {"C1": 0.01, "C5": 0.54, "N6": -1.15, "C7": 0.04, "O10": -0.92}, "work_function_eV": {"clean": 5.02, "with_it": 4.48}, "d_band_centre_of_the_bonded_atoms_when_clean_eV": -2.44, "largest_move_of_a_slab_atom_Å": 0.15, "wavenumbers_cm-1": "287i 86 104 131 157 229 260 288 348 369 455 514 591 684 853 887 964 997 1040 1288 1336 1342 1408 1424 1446 2866 2976 3031 3061 3160", "structure_Å": "C1 0.00 0.00 3.20; H2 0.88 -0.21 2.56; H3 -0.53 -0.96 3.34; H4 0.35 0.37 4.17; C5 -0.91 0.99 2.51; N6 -1.46 0.66 1.34; C7 -1.00 2.31 2.96; H8 -0.41 2.65 3.81; H9 -1.83 2.94 2.64; O10 0.05 3.13 1.24; Cu(s) -1.20 -0.73 0.08; Cu(s) -2.58 1.59 0.08; Cu(s) 0.09 1.55 0.01; Cu(s) -1.25 3.86 0.03; Cu(s) 1.42 3.84 0.12"}}, "run_times": ["a search for a fragment's poses with the learned potential PET-MAD (74 atoms): 856 s on 16 vCPUs (Intel Xeon).", "a search for a step's saddles with the learned potential PET-MAD (74 atoms): 1,323 s on 16 vCPUs (Intel Xeon).", "rev-vdW-DF2 search for a saddle and its ends in our DFT code, with the learned potential PET-MAD choosing the steps, 2 runs (74 atoms): 876 to 2,473 s each on 16 vCPUs (Intel Xeon).", "rev-vdW-DF2 relaxation of a slab in our DFT code (64 atoms): 33 s on 16 vCPUs (AMD EPYC).", "rev-vdW-DF2 single point on a slab in our DFT code, with a search for lower electronic states, 3 runs (64 to 74 atoms): 22 to 612 s each on 16 vCPUs (AMD EPYC, Intel Xeon).", "r²SCAN+rVV10 single point on a slab in our DFT code, with a search for lower electronic states, 2 runs (64 to 74 atoms): 210 to 1,147 s each on 16 vCPUs (AMD EPYC, Intel Xeon).", "optB88-vdW single point on a slab in our DFT code, with a search for lower electronic states, 2 runs (64 to 74 atoms): 73 to 75 s each on 16 vCPUs (AMD EPYC, Intel Xeon).", "RPBE single point on a slab in our DFT code, with a search for lower electronic states, 2 runs (64 to 74 atoms): 50 to 75 s each on 16 vCPUs (AMD EPYC).", "searches for saddles and their ends with a learned potential, and not DFT (74 atoms): 18 s on one shared H100.", "rev-vdW-DF2 force constants of an adsorbate by finite differences in our DFT code, 2 runs (74 atoms): 602 to 2,158 s each on 16 vCPUs (AMD EPYC, Intel Xeon)."]}